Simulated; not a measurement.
{"formula": "CsLiAc2S4", "space_group": "Cmcm", "property": "spin–orbit splittings at the band edges", "method": {"name": "r²SCAN with spin–orbit coupling", "program": "dft", "known_error": "In our tests on 11 semiconductors with no atom heavier than tellurium, r²SCAN's split-off energies were typically 5% under the measured ones (in Carrier and Wei, arXiv:cond-mat/0403409), while its gaps are usually too narrow, and its spin splittings have had only one test against measurement (Sakano et al., arXiv:1205.3005)."}, "notes": ["The bands, and so the gap, were made self-consistent with spin–orbit coupling, with no atom moved.", "The crystal has an inversion, which with time reversal keeps every level twofold, so no band's spins are split.", "Coordinates of k are in the reciprocal axes of the conventional cell.", "The remaining notes are on the crystal's structure and ground state.", "The gap in r²SCAN+rVV10 is typically 20 to 30% too narrow, by our tests."], "structure": {"cell": {"a": 4.385, "b": 14.768, "c": 14.851}, "sites": [["Cs", "4c", 0, 0.1045, 0.25], ["Li", "4c", 0, 0.8295, 0.25], ["Ac", "8f", 0, 0.3664, 0.0588], ["S", "4a", 0, 0, 0], ["S", "4c", 0, 0.4136, 0.25], ["S", "8f", 0, 0.2577, 0.6098]], "relaxed_in": "r²SCAN+rVV10", "starting_structure": "a calculated one from the Alexandria database"}, "values": {"r²SCAN_gap_without_the_coupling_eV": 2.55, "r²SCAN_gap_with_the_coupling_eV": 2.55, "valence_top_at": "near k = (0, 1, 0.38)", "conduction_bottom_at": "zone-boundary point k = (0, 1, 0)", "valence_spin_splitting_meV": 0, "valence_spin_splitting_coefficient_α_eV_Å": 0, "conduction_spin_splitting_meV": 0, "conduction_spin_splitting_coefficient_α_eV_Å": 0}, "ground_state": {"method": "r²SCAN+rVV10", "program": "dft", "energy_above_hull_meV_per_atom": 9, "magnetic_order": "none"}, "notes_on_the_results": {"notes": ["Without the coupling, neither edge is a threefold level that lies clear of the other bands, so no split-off energy is given."]}, "run_times": {"this_property": ["r²SCAN single point, 2 runs (16 atoms): 29 s (24 k-points) and 50 s (80 k-points) on 4 vCPUs (Intel Xeon).", "r²SCAN single point with band energies (16 atoms, 24 k-points, bands at 60 k-points): 33 s on 16 vCPUs (Intel Xeon).", "r²SCAN single point with band energies, 2 runs (16 atoms, 24 k-points): 58 s (bands at 9 k-points) and 75 s (bands at 20 k-points) on 4 vCPUs (Intel Xeon).", "r²SCAN+SOC single point with band energies (16 atoms, 24 k-points, with a search for the band edges over many further k-points): 11 min on 16 vCPUs (Intel Xeon).", "Together these used 3.2 vCPU-hours."]}}